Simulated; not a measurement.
{"formula": "Hf4PdAg", "space_group": "P4/mmm", "property": "plasma frequency and Fermi velocity", "method": {"name": "r²SCAN", "program": "The DFT code and BoltzTraP2 26.3.1", "known_error": "In our tests on 28 metals, its plasma frequencies missed the measured ones by 13% in the median and were mostly too high, most of all in the magnets Fe and FeSn, at 1.7 and 2.6 times the measured."}, "notes": ["BoltzTraP2 interpolated the bands from 168 irreducible k-points. The sums over the Fermi surface are at 300 K, without spin–orbit coupling. The plasma frequency is Drude's, unscreened. All electrons are taken to have one mean free path λ, which isn't calculated. Correlations that make electrons heavier are left out."], "structure": {"cell": {"a": 3.228, "c": 11.436}, "sites": [["Hf", "2g", 0, 0, 0.3299], ["Hf", "2h", 0.5, 0.5, 0.1531], ["Pd", "1a", 0, 0, 0], ["Ag", "1d", 0.5, 0.5, 0.5]], "relaxed_in": "r²SCAN", "starting_structure": "a calculated one from the Materials Project"}, "values": {"plasma_frequency_eV": 3.7, "rms_fermi_velocity_1e5_m_per_s": 4.12, "resistivity_times_mean_free_path_1e-16_ohm_m2": 18.1, "lowest_plasma_frequency_eV": 2.81, "highest_plasma_frequency_eV": 4.07, "resistivity_times_mean_free_path_along_best_axis_1e-16_ohm_m2": 14.5, "resistivity_times_mean_free_path_along_worst_axis_1e-16_ohm_m2": 36.3}, "ground_state": {"method": "r²SCAN", "program": "dft", "energy_above_hull_meV_per_atom": 2, "magnetic_order": "none"}, "notes_on_the_results": {"notes": ["The plasma frequency is 4.07 eV in the ab plane and 2.81 along c, with a root mean square of 3.70. On their own k-mesh, these sums have 0.61 states per eV and atom at the Fermi level.", "The resistivity times λ is 14.5 × 10⁻¹⁶ Ω m² in the ab plane and 36.3 along c, with a harmonic mean of 18.1."]}, "run_times": {"this_property": ["r²SCAN single point with band energies, 2 runs (6 atoms, 392 k-points): 21 s (bands at 72 k-points) and 29 s (bands at 168 k-points) on 4 vCPUs (AMD EPYC).", "r²SCAN single point with band energies (6 atoms, 392 k-points, bands at 320 k-points): 12 s on 16 vCPUs (AMD EPYC).", "BoltzTraP2, band interpolation and Boltzmann transport, 2 runs (6 atoms, 5 bands): 6 s (72 irreducible k-points) and 6 s (168 irreducible k-points) on 4 vCPUs (AMD EPYC).", "Together these used 7.3 vCPU-minutes."]}}